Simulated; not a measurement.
{"formula": "ZnTe", "space_group": "F-43m", "property": "a dopant's or impurity's charge states, levels and formation energy", "of": {"defect": "interstitial Si"}, "series": ["Guests between the atoms in ZnTe (F-43m)", "Si between the atoms in different crystals"], "results": {"r²SCAN+rVV10": {"method": {"name": "r²SCAN+rVV10 supercell at one k-point, searched from several starting structures in PBEsol, with more supplied afterwards, corrected for its size, and set against HSE06's band edges, with the energies of the states that are stable or nearly so from a larger supercell of 128 atoms", "program": "VASP 6.6.1 for the supercells and the alignment of the band edges, and our DFT code for the host's permittivities, gap in HSE06 and competing phases, with our own scripts for the search, the relaxations and the size correction", "known_error": "As it's run here, against 10 measured levels of interstitials (all in Si or Ge), this method was 0.08 eV off on average, or 7% of the gap (18% at worst), where guessing mid-gap is 27% off. Any that it didn't find in the gap (2) count as at its edge. That passed our mark. The tests of the method as it's run here weren't blind: the calculation, and our rules for which values count, were refined after results on those cases had been seen, though nothing was fitted to them. Formation energies were checked only for 8 interstitial 3d metals in Si, and were 0.43 eV (16%) from measured ones on average, and mostly too low.", "formation_energies": "They are VASP's, all lowered by 0.05 eV, which is our DFT code's difference from it on single points at a charge of 0, each with its own elements. That is because VASP's PAW files here are lighter."}, "values": {"host_band_gap_in_HSE06_eV": 2.32, "stable_charges": [2, 0, -2], "transition_levels": [{"charges": "+2/0", "above_valence_band_eV": 1.05, "below_conduction_band_eV": 1.27}, {"charges": "0/-2", "above_valence_band_eV": 1.75, "below_conduction_band_eV": 0.57}], "formation_energy_with_fermi_level_at_valence_band_top_eV": {"+4": 2.19, "+3": 2.34, "+2": 1.68, "+1": 2.86, "0": 3.79, "-1": 5.68, "-2": 7.29}, "formation_energy_with_fermi_level_in_mid_gap_eV": 3.79, "growth_for_these_energies": {"favours_the_defect": "most", "chemical_potentials_from_elements_at_0_K_eV": {"Si": 0.0}, "in_equilibrium_with": ["elemental Si"]}}, "bader_charges": {"method": "Bader's partition of r²SCAN+rVV10's density in our DFT code, on VASP's structures and spins, in units of e. They are usually much smaller than formal charges.", "by_the_cell's_charge": {"+2": {"guest": 0.4, "nearest_neighbours": [{"element": "Zn", "count": 4, "mean_charge": 0.58, "in_the_perfect_crystal": 0.6}, {"element": "Te", "count": 6, "mean_charge": -0.54, "in_the_perfect_crystal": -0.6}]}, "0": {"guest": 0.28, "nearest_neighbours": [{"element": "Zn", "count": 2, "mean_charge": 0.43, "in_the_perfect_crystal": 0.6}, {"element": "Te", "count": 2, "mean_charge": -0.61, "in_the_perfect_crystal": -0.6}]}, "−2": {"guest": -0.17, "nearest_neighbours": [{"element": "Zn", "count": 4, "mean_charge": 0.4, "in_the_perfect_crystal": 0.6}, {"element": "Te", "count": 1, "mean_charge": -0.52, "in_the_perfect_crystal": -0.6}]}}}, "second_code": {"method": "Our DFT code repeated the stable states in r²SCAN+rVV10 as single points on VASP's structures and spins, with its own PAW files and its own energies of the elements. It then searched each for a lower electronic state, with the spin free and the atoms held. The structures, the band edges, any change in a larger supercell and any hydrogen-like estimate are taken from the first calculation, so those aren't checked.", "levels_above_valence_band": {"(+2/0)": {"VASP_eV": 1.05, "dft_eV": 1.05, "difference_as_percent_of_the_gap": 0.1}, "(0/−2)": {"VASP_eV": 1.75, "dft_eV": 1.76, "difference_as_percent_of_the_gap": 0.6}}, "formation_energy_from_the_elements_in_mid_gap": {"VASP_eV": 3.84, "dft_eV": 3.79, "difference_as_percent": -1.4}, "search_by_charge": {"+2": "It found no state more than 0.05 eV lower.", "0": "It found no state more than 0.05 eV lower.", "−2": "It found no state more than 0.05 eV lower."}}, "g0w0": {"method": "Our DFT code ran G₀W₀ from r²SCAN, without spin–orbit coupling, on the host's own cell, with a k-mesh of 4×4×4, and on the defect's closed shells, with the supercell's 54 sites and one k-point. A closed shell's quasiparticle gives the level with the atoms held, and our own code corrects that for the cell's size, taking its charge as a point. VASP's energy of the relaxation that follows is added where an electron leaves, and subtracted where one arrives. A level that takes several electrons at once is the mean of its steps. These levels weren't converged in the cell's size or checked against measurements, and a d or f level can depend strongly on the functional from which G₀W₀ starts.", "host's_gap_eV": 2.53, "levels": {"(+2/0)": {"r²SCAN+rVV10's_level_as_percent_of_HSE06's_gap": 45, "G₀W₀'s_level_above_its_valence_band_eV": 1.24, "as_percent_of_its_gap": 49, "steps": [{"from_charge": 2, "to_charge": 1, "G₀W₀'s_level_with_the_atoms_held_eV": 1.59, "r²SCAN+rVV10's_relaxation_energy_eV": 0.28, "change_in_a_larger_supercell_eV": 0.1}, {"from_charge": 0, "to_charge": 1, "G₀W₀'s_level_with_the_atoms_held_eV": 0.64, "r²SCAN+rVV10's_relaxation_energy_eV": 0.57, "further_fall_to_the_orientation_as_found_eV": 0.07, "note": "That relaxation is to the final state as relaxed again from its copy nearest the initial structure. The further fall is probably an artefact of this supercell and its k-point. It enters the level as a relaxation does, since the larger supercell's change counts from the orientation as found.", "change_in_a_larger_supercell_eV": -0.21}]}, "(0/−2)": {"r²SCAN+rVV10's_level_as_percent_of_HSE06's_gap": 75, "G₀W₀'s_level_above_its_valence_band_eV": 1.99, "as_percent_of_its_gap": 78, "steps": [{"from_charge": 0, "to_charge": -1, "G₀W₀'s_level_with_the_atoms_held_eV": 2.77, "r²SCAN+rVV10's_relaxation_energy_eV": 0.74, "doubt": "Relaxed from its copy nearest the initial structure, the final state lies 0.21 eV higher in this supercell, so the relaxation energy is unsure by at least that difference.", "change_in_a_larger_supercell_eV": 0.17}, {"from_charge": -2, "to_charge": -1, "G₀W₀'s_level_with_the_atoms_held_eV": 1.19, "r²SCAN+rVV10's_relaxation_energy_eV": 0.3, "change_in_a_larger_supercell_eV": 0.28}]}}}}, "HSE06": {"method": {"name": "HSE06 supercell at one k-point, with the atoms relaxed from where r²SCAN+rVV10 left them after a search in PBEsol, and also from where the other hybrid did, and from the structures that were supplied afterwards, and corrected for its size, with r²SCAN+rVV10's changes of energy in a larger supercell of 128 atoms", "program": "Our DFT code, after the semilocal runs in VASP 6.6.1, with our own scripts for the search, the relaxations and the size correction", "known_error": "As it's run here, against 9 measured levels of interstitials (all in Si or Ge), this method was 0.13 eV off on average, or 12% of the gap (28% at worst), where guessing mid-gap is 26% off. Any that it didn't find in the gap (2) count as at its edge. That missed our pass mark, since it lacked over a fifth of the levels. It gave no value for 1 more. The tests of the method as it's run here weren't blind: the calculation, and our rules for which values count, were refined after results on those cases had been seen, though nothing was fitted to them."}, "values": {"host_band_gap_eV": 2.32, "stable_charges": [2, 0, -2], "transition_levels": [{"charges": "+2/0", "above_valence_band_eV": 1.12, "below_conduction_band_eV": 1.2}, {"charges": "0/-2", "above_valence_band_eV": 1.82, "below_conduction_band_eV": 0.5}]}}, "DD-RSH-CAM": {"method": {"name": "DD-RSH-CAM supercell at one k-point, with the atoms relaxed from where r²SCAN+rVV10 left them after a search in PBEsol, and also from where the other hybrid did, and from the structures that were supplied afterwards, and corrected for its size, with r²SCAN+rVV10's changes of energy in a larger supercell of 128 atoms", "program": "Our DFT code, after the semilocal runs in VASP 6.6.1, with our own scripts for the search, the relaxations and the size correction", "known_error": "As it's run here, against 9 measured levels of interstitials (all in Si or Ge), this method was 0.23 eV off on average, or 20% of the gap (54% at worst), and mostly too high, where guessing mid-gap is 26% off. Any that it didn't find in the gap (2) count as at its edge. That missed our pass mark, since it lacked over a fifth of the levels. It gave no value for 1 more. The tests of the method as it's run here weren't blind: the calculation, and our rules for which values count, were refined after results on those cases had been seen, though nothing was fitted to them."}, "values": {"host_band_gap_eV": 2.81, "stable_charges": [2, 0, -2], "further_charges_may_be_stable": true, "transition_levels": [{"charges": "+2/0", "above_valence_band_eV": 1.39, "below_conduction_band_eV": 1.41}, {"charges": "0/-2", "above_valence_band_eV": 2.02, "below_conduction_band_eV": 0.79}]}}}, "formation_energy_from_the_elements_in_mid_gap": {"about": "The guest comes from its element at 0 K, and any atom that it replaces returns to its own, so no compound limits their chemical potentials. The Fermi level is in the middle of HSE06's gap, and each method has its own lowest charge there. The elements have r²SCAN's structures and magnetic orders in each method, but for weak moments and moves worth under 0.05 eV, and any change that r²SCAN found in a larger supercell is added in each. Unless it's noted otherwise, the r²SCAN and rev-vdW-DF2 values are VASP's, shifted by our DFT code's difference from it on single points in r²SCAN. The HSE06 value comes from the same code and supercells as its levels, with no dispersion forces. The rev-vdW-DF2 value comes from single points in VASP on r²SCAN's structures and spins, at each charge within 0.5 eV of the lowest in r²SCAN. HSE06's and rev-vdW-DF2's formation energies haven't been checked against measurements.", "r²SCAN+rVV10": {"program": "VASP, shifted towards our DFT code", "charge": 0, "energy_eV": 3.79}, "HSE06": {"program": "our DFT code", "charge": 0, "energy_eV": 4.02, "by_charge_with_fermi_level_at_valence_band_top_eV": {"+2": 1.78, "0": 4.02, "−2": 7.66}}, "rev-vdW-DF2": {"program": "VASP, shifted towards our DFT code", "charge": 0, "energy_eV": 3.55}, "agreement": {"on_the_sign": "they agree", "spread_eV": 0.47, "spread_as_percent_of_the_mean_size": 12}}, "explaining_quantities": {"about": "These are for the first supercell, and the charges that came out stable, except those whose energy is only an estimate. Each functional relaxes from the last one's structure, and stops once it's predicted to gain under 8 meV more (16 in r²SCAN, after its first step), so distances may be a few hundredths of an Å off its own minimum, or still the last one's. One k-point can split bonds that should be equal, by as much as 6% for a soft centre in a narrow gap, and so a splitting of that size doesn't show a real distortion. A guest's move off its site may be false too. Orbitals are Kohn–Sham ones at the supercell's one k-point, which misses the band edges, and count from that functional's own valence-band top with no correction for the cell's charge, so they aren't transition levels. The nearest atoms needn't all be bonded.", "host_band_edges_on_r²SCAN+rVV10's_structure_with_the_mean_potentials_aligned": {"r²SCAN+rVV10": {"valence_band_top_eV": 0.0, "conduction_band_bottom_eV": 1.84}, "HSE06": {"valence_band_top_eV": -0.28, "conduction_band_bottom_eV": 2.05}}, "host_static_permittivity_in_r²SCAN_principal_values": [10.3, 10.3, 10.3], "r²SCAN+rVV10": {"moments_and_shares": "within VASP's atomic spheres", "by_charge": {"+2": {"no_atom_moved_in_this_functional": true, "nearest_atoms_Å": {"Zn": [2.77, 2.78, 2.78, 2.79], "Te": [3.04, 3.05, 3.05, 3.06, 3.06, 3.06]}, "largest_move_of_a_host_atom_Å": 0.16, "the_cell's_moment_μB": 0, "highest_filled_orbital": {"eV": -0.18, "percent_on_the_guest": 0}, "lowest_empty_orbital": {"eV": 1.44, "percent_on_the_guest": 28}}, "0": {"nearest_atoms_Å": {"Zn": [2.26, 2.38], "Te": [2.58, 2.58]}, "largest_move_of_a_host_atom_Å": 1.21, "the_cell's_moment_μB": 0, "highest_filled_orbital": {"eV": 0.58, "percent_on_the_guest": 19}, "lowest_empty_orbital": {"eV": 1.98, "percent_on_the_guest": 19}}, "-2": {"nearest_atoms_Å": {"Zn": [2.34, 2.34, 2.35, 2.48], "Te": [2.69]}, "largest_move_of_a_host_atom_Å": 2.62, "the_cell's_moment_μB": 0, "highest_filled_orbital": {"eV": 0.51, "percent_on_the_guest": 4}, "lowest_empty_orbital": {"eV": 2.52, "percent_on_the_guest": 6}}}}, "HSE06": {"moments_and_shares": "Hirshfeld's and Voronoi's, in our DFT code", "by_charge": {"+2": {"nearest_atoms_Å": {"Zn": [2.79, 2.8, 2.81, 2.81], "Te": [3.02, 3.02, 3.03, 3.04, 3.04, 3.04]}, "largest_move_of_a_host_atom_Å": 0.18, "the_cell's_moment_μB": 0, "highest_filled_orbital": {"eV": -0.22, "percent_on_the_guest": 0}, "lowest_empty_orbital": {"eV": 1.97, "percent_on_the_guest": 31}}, "0": {"nearest_atoms_Å": {"Zn": [2.27, 2.39], "Te": [2.56, 2.56]}, "largest_move_of_a_host_atom_Å": 1.22, "the_cell's_moment_μB": 0, "highest_filled_orbital": {"eV": 0.61, "percent_on_the_guest": 21}, "lowest_empty_orbital": {"eV": 2.51, "percent_on_the_guest": 21}}, "-2": {"nearest_atoms_Å": {"Zn": [2.35, 2.35, 2.36, 2.49], "Te": [2.67]}, "largest_move_of_a_host_atom_Å": 2.61, "the_cell's_moment_μB": 0, "highest_filled_orbital": {"eV": 0.56, "percent_on_the_guest": 7}, "lowest_empty_orbital": {"eV": 3.03, "percent_on_the_guest": 7}}}}, "DD-RSH-CAM": {"moments_and_shares": "Hirshfeld's and Voronoi's, in our DFT code", "by_charge": {"+2": {"nearest_atoms_Å": {"Zn": [2.82, 2.82, 2.83, 2.84], "Te": [3.0, 3.0, 3.01, 3.02, 3.02, 3.02]}, "largest_move_of_a_host_atom_Å": 0.2, "the_cell's_moment_μB": 0, "highest_filled_orbital": {"eV": -0.22, "percent_on_the_guest": 0}, "lowest_empty_orbital": {"eV": 2.31, "percent_on_the_guest": 31}}, "0": {"nearest_atoms_Å": {"Zn": [2.3, 2.43], "Te": [2.56, 2.56]}, "largest_move_of_a_host_atom_Å": 1.27, "the_cell's_moment_μB": 0, "highest_filled_orbital": {"eV": 0.74}, "lowest_empty_orbital": {"eV": 2.87, "percent_on_the_guest": 22}}, "-2": {"nearest_atoms_Å": {"Zn": [2.37, 2.37, 2.38, 2.5], "Te": [2.66]}, "largest_move_of_a_host_atom_Å": 2.6, "the_cell's_moment_μB": 0, "highest_filled_orbital": {"eV": 0.65, "percent_on_the_guest": 8}, "lowest_empty_orbital": {"eV": 3.34, "percent_on_the_guest": 7}}}}}, "structure": {"host": {"relaxed_in": "r²SCAN+rVV10", "relaxed_by": "our DFT code", "cell": {"a": 6.081}, "sites": [["Zn", "4a", 0, 0, 0], ["Te", "4c", 0.25, 0.25, 0.25]], "starting_structure": "a measured one from the Crystallography Open Database"}, "defect_in_r²SCAN+rVV10": {"supercell_vectors_Å": [[9.122, 0.0, -9.122], [0.0, 9.122, -9.122], [9.122, 9.122, 0.0]], "the_16_nearest_atoms_from_the_guest_by_charge_Å": {"+2": [["Zn", -1.6, -1.59, 1.6], ["Zn", 1.61, -1.59, -1.61], ["Zn", -1.59, 1.61, -1.61], ["Zn", 1.61, 1.62, 1.6], ["Te", -3.04, 0.01, 0.01], ["Te", -0.01, 0.01, 3.05], ["Te", 0.01, -3.05, -0.01], ["Te", 0.01, 3.06, -0.01], ["Te", 3.06, 0.01, -0.02], ["Te", 0.02, 0.01, -3.06], ["Zn", -4.57, -1.53, -1.56], ["Zn", -1.55, -4.56, -1.56], ["Zn", 1.57, -4.57, 1.55], ["Zn", 1.56, -1.53, 4.58], ["Zn", -1.54, -1.53, -4.59], ["Zn", 4.59, -1.53, 1.55]], "0": [["Zn", -0.57, 2.1, -0.58], ["Zn", 1.67, 0.3, 1.67], ["Te", 0.96, -0.91, -2.22], ["Te", -2.22, -0.92, 0.95], ["Te", 1.2, 2.91, 1.19], ["Zn", -0.64, -2.32, 2.52], ["Zn", 2.52, -2.32, -0.65], ["Te", 0.91, -3.74, 0.91], ["Te", 0.82, -0.69, 3.93], ["Te", 3.94, -0.68, 0.81], ["Te", -2.3, 2.67, -2.3], ["Zn", -0.75, -2.21, -3.7], ["Zn", -3.7, -2.21, -0.76], ["Zn", -3.63, 0.88, 2.36], ["Zn", 2.37, 0.88, -3.64], ["Zn", -0.7, 4.13, 2.49]], "-2": [["Zn", -1.4, -1.2, -1.45], ["Zn", 1.45, -1.2, 1.4], ["Zn", -1.1, 1.76, 1.1], ["Zn", 0.84, 2.17, -0.85], ["Te", 1.91, 0.09, -1.89], ["Te", -2.72, 0.36, 2.72], ["Te", 0.05, -2.82, 3.02], ["Te", -3.02, -2.82, -0.05], ["Te", 0.02, -2.81, -3.12], ["Te", 3.13, -2.8, -0.03], ["Te", 3.06, 0.23, 2.96], ["Te", -2.97, 0.23, -3.06], ["Te", 0.05, 3.31, 2.94], ["Te", -2.94, 3.31, -0.06], ["Te", 3.04, 3.35, -0.03], ["Te", 0.02, 3.35, -3.05]]}}}, "notes": {"on all the methods": ["Charges from +4 to −2 were calculated, in a supercell of 54 atoms whose images lie 12.9 Å apart. There, at one mean-value k-point, away from Γ, VASP relaxed 116 defect structures with PBEsol, and then, with r²SCAN+rVV10, the best at each charge that the defect held. A relaxation stops, often at its first step in the second functional, once it is predicted to gain under 4 meV more in the first or 8 meV in the second (16 after its first step), and that gain is counted. One that runs out of steps may have up to 50 meV left. The size correction (after Kumagai and Oba) uses a static permittivity of 10.3. Of the structures in PBEsol, 60 began from random places, at charges of +2, +1, 0, −1 and −2. Where PBEsol left other forms near the best there, the lowest few were relaxed in r²SCAN+rVV10 too. Last, 15 in PBEsol began from the best structure of a nearby charge. That stage found no clearly lower state that is counted. Since the first supercell's size can decide between close structures, four more of them, at charges of +1, 0, −1 and −2, were relaxed in r²SCAN+rVV10 in a larger one too. No clearly lower state came of that. After all that, three more structures were supplied, since other runs of ours suggested a lower state or a further stable charge. At −2 there was one that we had relaxed from HSE06's structure in a first pass. At 0 there was one that we had reached by relaxations, at this charge or others, from a structure that a separate search of ours by DFT had found for the same defect in another supercell. At −2 there was one that we had reached by relaxations, at this charge or others, from a starting structure with the guest in a host atom's place and that atom beside it. Each was relaxed in r²SCAN+rVV10 in the first supercell and, if it was sound there, in the larger one, which decides. That lowered r²SCAN+rVV10's own state by 0.20 eV at 0 and 0.28 eV at −2. Each form that we had reached so was also tried in PBEsol at any nearby charge where it seemed promising, and only the best were supplied.", "But for what was supplied, only its likeliest places and some random ones were calculated, so a lower one may have been missed.", "A guest that takes a host atom's site, and leaves that atom between the others, can count as this defect too, but the search often misses such forms. The values aren't compared with those of the two as separate defects, which may cost less.", "At a charge of −2 it has in effect taken one Te's site in the first supercell, so the atom without a site is the host's.", "Only the nearest neighbours are listed, so longer bonds may be left out.", "Every value leaves out spin–orbit coupling, which in r²SCAN+rVV10 narrows the host's gap by 0.27 eV (15%).", "The host was relaxed with its symmetry kept. On a coarser k-mesh that both codes took, VASP's gap with the supercell's PAW files differs from our DFT code's in HSE06 by −0.140 eV (−6.0%), and in DD-RSH-CAM by −0.109 eV (−3.9%). The conduction-band bottom is set by our DFT code's gap, so depths below it from VASP's cells would change by as much against VASP's own.", "DD-RSH-CAM's share of exact exchange comes from the electronic permittivity in r²SCAN, and wasn't made self-consistent. Fitted to the screening in the random-phase approximation on r²SCAN's bands, its inverse range is 1.19 Å⁻¹.", "The search can still miss a lower structure. In 91 settled defects of a random sample, twelve further random starting structures at each charge that they held lowered the least energy at some Fermi level by over 0.1 eV in 11, in r²SCAN's first supercell. The median of those falls was 0.4 eV (17% of the gap), and the largest 1.9 eV. Counting unstable charges too, 27 of 424 states fell by over 0.1 eV. This record's values include no such further random structures.", "To scale any error here, 0.1 eV is 4.3% of this crystal's gap in HSE06. The tests and other runs of ours that the methods' notes cite mostly used earlier builds of the programs."], "on r²SCAN+rVV10": ["Aligned by the mean electrostatic potential, HSE06's valence-band top lies 0.28 eV below r²SCAN+rVV10's, and its conduction-band bottom 0.21 eV above r²SCAN+rVV10's, whose gap is 1.84 eV with the supercell's settings. Unless it is said below, a deep level stays put while those edges move, so its depth changes by that edge's shift.", "With r²SCAN+rVV10, VASP also relaxed the states that are stable or nearly so in a larger supercell, of 128 atoms whose images lie 17.2 Å apart, and corrected them likewise. That changed their energies by −0.03 eV at +2, +0.07 eV at +1, −0.14 eV at 0, +0.03 eV at −1 and +0.32 eV at −2. The results include those changes, while the structures and the relaxation that follows a capture are the first cell's. Any other charge takes the change of the nearest one that was repeated. Counting from the valence-band top, the first cell alone gave (+2/+1) at 1.09 eV; (+1/0) at 1.13 eV; (0/−2) at 1.52 eV. A still larger cell might move (0/−2) and the formation energy by up to as much again, either way.", "The level (+2/0) takes more than one electron at once (negative U), and there the charge +1 lies 0.13 eV higher. The level (0/−2) takes more than one electron at once (negative U), and there the charge −1 lies 0.14 eV higher.", "At a charge of +2, it has 4 Zn at 2.78 Å and 6 Te at 3.05 Å. At a charge of 0, it has 2 Zn at 2.26 to 2.38 Å and 2 Te at 2.58 Å, and 2 Zn atoms have moved 1.2 Å off their sites. At a charge of −2, it has 4 Zn at 2.34 to 2.48 Å and 1 Te at 2.69 Å, and one Te atom has moved 2.6 Å away from it, and two Te have formed a bond of 3.07 Å.", "At a charge of +4 it or the atoms near it can rearrange, but the best such structure that was found misses being stable by 0.51 eV where it comes nearest: it has 4 Te at 2.55 to 2.60 Å, and one Zn atom has moved 3.3 Å away from it.", "The atoms then move, by 4.7 amu^½ Å in mass-weighted distance, and give 0.32 eV to phonons, so the emission peaks at 0.86 eV. Of that relaxation, 0.07 eV is the correction for the cell's size, mostly for the ions' polarisation beyond it. The motion and its forces are only those within the cell. By the forces that set off that motion, the phonons' mean energy is 16 meV, and so the Huang–Rhys factor is 19. That makes the band 0.17 eV wide at half its height in the cold, and 0.31 eV at 300 K. The two states' parabolas cross 0.59 eV up, which is the classical barrier to capture without light. Any error in HSE06's gap passes into these energies. That isn't among the levels above, since the state at a charge of +1 misses being stable by 0.13 eV where it comes nearest. In that state, with one unpaired electron and 31% of the atoms' spin on one Si, it has 4 Zn at 2.55 to 2.82 Å and 2 Te at 2.93 to 3.02 Å. Stiff modes rule the phonons' mean energy, so the Huang–Rhys factor is a lower bound. In our tests of an earlier version of this method in GaN, emission peaks were 0.15 to 0.9 eV too low, or 4 to 26% of its gap.", "The size correction reaches 2.8 eV in the first supercell, so the energy at a charge of +4 and +3 is less sure.", "The chemical potentials rest on energies at 0 K in r²SCAN+rVV10, by our DFT code, of the elements, the host and any competing phases, each relaxed within its symmetry and searched for lower magnetic states in small cells. Those phases were picked from lists of known and predicted crystals by earlier calculations and learned potentials' estimates, so one may have been missed. Unmeasured cells that seem to be only the host with a little of the guest weren't counted."], "on HSE06": ["Our DFT code then relaxed the perfect cell and eleven of the defect's structures in HSE06, on the same lattice but without dispersion forces. The perfect cell's atoms hardly moved. The valence-band top is the perfect cell's highest level, moved by HSE06's step from its k-point to the true top, and the gap of 2.3 eV is HSE06's by our DFT code.", "At each structure's end our DFT code searched for a lower electronic state, with the net spin free. The atoms were held in that search, so it can miss a state that is lower only once they have moved. For the states that count it found none more than 0.03 eV lower.", "At a charge of −2 the defect was also relaxed from the structure and spin that it has in DD-RSH-CAM, which gave a lower state than it had until then. Last, this hybrid relaxed the defect straight from each supplied structure. At 0 and −2 that gave the state that counts, whose gain on relaxing is from there.", "With r²SCAN+rVV10, VASP also relaxed the states that are stable or nearly so in a larger supercell, of 128 atoms whose images lie 17.2 Å apart, and corrected them likewise. That changed their energies by −0.03 eV at +2, +0.07 eV at +1, −0.14 eV at 0, +0.03 eV at −1 and +0.32 eV at −2. HSE06 wasn't run in that cell, and its energies at those charges are given the same changes. A still larger cell might move a level by up to as much again, either way. Any other charge takes the change of the nearest one that was repeated.", "As the Fermi level rises through the gap, the defect's charge goes from +2 to 0, then −2. (+2/0) lies 1.12 eV above the valence-band top and 1.20 eV below the conduction-band bottom. It takes more than one electron at once (negative U), and there the charge +1 lies 0.13 eV higher. (0/−2) lies 1.82 eV above the valence-band top and 0.50 eV below the conduction-band bottom. It takes more than one electron at once (negative U), and there the charge −1 lies 0.15 eV higher.", "Counting from the valence-band top, the study from r²SCAN+rVV10's energies, in the same gap, has (+2/0) at 1.05 eV; (0/−2) at 1.75 eV.", "At a charge of +2, it has 4 Zn at 2.81 Å and 6 Te at 3.03 Å. At a charge of 0, it has 2 Zn at 2.27 to 2.39 Å and 2 Te at 2.56 Å, and 2 Zn atoms have moved 1.2 Å off their sites. At a charge of −2, it has 4 Zn at 2.35 to 2.49 Å and 1 Te at 2.67 Å, and one Te atom has moved 2.6 Å away from it, and two Te have formed a bond of 3.08 Å.", "At a charge of +4 it can rearrange, but the best such structure that was found misses being stable by 0.41 eV where it comes nearest: it has 4 Te at 2.53 to 2.56 Å, and one Zn atom has moved 3.3 Å away from it.", "The defect's own relaxation in HSE06 gained 0.01 eV at +4, 0.01 eV at +3, 0.02 eV at +2, 0.02 eV at +1, 0.02 eV at 0, 0.01 eV at −1 and 0.02 eV at −2.", "The following capture's numbers are only for information, and aren't settled, since one of its two states isn't counted as stable. At a charge of +1 the defect can capture a hole from the valence-band top, which frees 1.26 eV. The atoms then move, by 5.4 amu^½ Å in mass-weighted distance, and give 0.40 eV to phonons, so the emission peaks at 0.86 eV. Of that relaxation, 0.07 eV is the correction for the cell's size, mostly for the ions' polarisation beyond it. The motion and its forces are only those within the cell. By the forces that set off that motion, the phonons' mean energy is 16 meV, and so the Huang–Rhys factor is 24. That makes the band 0.19 eV wide at half its height in the cold, and 0.34 eV at 300 K. The two states' parabolas cross 0.46 eV up, which is the classical barrier to capture without light. Any error in HSE06's gap passes into these energies. This capture is at the level (+2/+1), 1.26 eV above the valence-band top and 1.07 eV below the conduction-band bottom. That isn't among the levels above, since the state at a charge of +1 misses being stable by 0.13 eV where it comes nearest. In that state, with one unpaired electron and 33% of the atoms' spin on one Si, it has 4 Zn at 2.56 to 2.84 Å and 3 Te at 2.89 to 3.12 Å."], "on DD-RSH-CAM": ["Our DFT code then relaxed the perfect cell and eleven of the defect's structures in DD-RSH-CAM, on the same lattice but without dispersion forces. The perfect cell's atoms hardly moved. The valence-band top is the perfect cell's highest level, moved by DD-RSH-CAM's step from its k-point to the true top, and the gap of 2.8 eV is DD-RSH-CAM's by our DFT code. DD-RSH-CAM's share of exact exchange falls from 100% at short range to 13% at long range, which is the inverse of the crystal's electronic permittivity, and is half way between at 0.4 Å.", "At each structure's end our DFT code searched for a lower electronic state, with the net spin free. The atoms were held in that search, so it can miss a state that is lower only once they have moved. For the states that count it found none more than 0.03 eV lower.", "At a charge of −2 the defect was also relaxed from the structure and spin that it has in HSE06, which gave no clearly lower state that it holds tightly. Last, this hybrid relaxed the defect straight from each supplied structure. At 0 and −2 that gave the state that counts, whose gain on relaxing is from there.", "With r²SCAN+rVV10, VASP also relaxed the states that are stable or nearly so in a larger supercell, of 128 atoms whose images lie 17.2 Å apart, and corrected them likewise. That changed their energies by −0.03 eV at +2, +0.07 eV at +1, −0.14 eV at 0, +0.03 eV at −1 and +0.32 eV at −2. DD-RSH-CAM wasn't run in that cell, and its energies at those charges are given the same changes. A still larger cell might move a level by up to as much again, either way. Any other charge takes the change of the nearest one that was repeated.", "As the Fermi level rises through the gap, the defect's charge goes from +2 to 0, then −2. (+2/0) lies 1.39 eV above the valence-band top and 1.41 eV below the conduction-band bottom. It takes more than one electron at once, but there the charge +1 lies 0.06 eV higher, so near that a negative U isn't shown. (0/−2) lies 2.02 eV above the valence-band top and 0.79 eV below the conduction-band bottom. It takes more than one electron at once (negative U), and there the charge −1 lies 0.16 eV higher.", "Counting from the valence-band top, the study from r²SCAN+rVV10's energies, in HSE06's gap of 2.3 eV, has (+2/0) at 1.05 eV; (0/−2) at 1.75 eV. That puts (+2/0) 1.27 eV and (0/−2) 0.57 eV below HSE06's conduction-band bottom.", "At a charge of +2, it has 4 Zn at 2.83 Å and 6 Te at 3.01 Å. At a charge of 0, it has 2 Zn at 2.30 to 2.43 Å and 2 Te at 2.56 Å, and 2 Zn atoms have moved 1.1 to 1.3 Å off their sites. At a charge of −2, it has 4 Zn at 2.37 to 2.50 Å and 1 Te at 2.66 Å, and one Te atom has moved 2.6 Å away from it, and two Te have formed a bond of 3.09 Å.", "At a charge of +4 it can rearrange, but the best such structure that was found misses being stable by 0.02 eV where it comes nearest: it has 4 Te at 2.53 to 2.56 Å, and one Zn atom has moved 3.3 Å away from it.", "The defect's own relaxation in DD-RSH-CAM gained 0.03 eV at +4, 0.03 eV at +3, 0.05 eV at +2, 0.06 eV at +1, 0.07 eV at 0, 0.03 eV at −1 and 0.03 eV at −2.", "The following capture's numbers are only for information, and aren't settled, since one of its two states isn't counted as stable. At a charge of +1 the defect can capture a hole from the valence-band top, which frees 1.46 eV. The atoms then move, by 6.7 amu^½ Å in mass-weighted distance, and give 0.44 eV to phonons, so the emission peaks at 1.02 eV. Of that relaxation, 0.06 eV is the correction for the cell's size, mostly for the ions' polarisation beyond it. The motion and its forces are only those within the cell. By the forces that set off that motion, the phonons' mean energy is 15 meV, and so the Huang–Rhys factor is 30. That makes the band 0.19 eV wide at half its height in the cold, and 0.36 eV at 300 K. The two states' parabolas cross 0.59 eV up, which is the classical barrier to capture without light. Any error in DD-RSH-CAM's gap passes into these energies. This capture is at the level (+2/+1), 1.46 eV above the valence-band top and 1.35 eV below the conduction-band bottom. That isn't among the levels above, since the state at a charge of +1 misses being stable by 0.06 eV where it comes nearest. In that state, with one unpaired electron and 36% of the atoms' spin on one Si, it has 4 Zn at 2.60 to 2.88 Å and 4 Te at 2.85 to 3.10 Å."]}, "run_times": ["HSE06 single point, with a search for lower states, in our DFT code (54 atoms): 269 s on 8 vCPUs (AMD EPYC).", "HSE06 relaxation, with a search for lower states, in our DFT code, 10 runs (54 to 55 atoms): 138 to 1,209 s each on 8 vCPUs (AMD EPYC, Intel Xeon).", "HSE06 band edges of the host in our DFT code (2 atoms): 6 s on 16 vCPUs (AMD EPYC).", "DD-RSH-CAM single point, with a search for lower states, in our DFT code (54 atoms): 371 s on 8 vCPUs (AMD EPYC).", "DD-RSH-CAM relaxation, with a search for lower states, in our DFT code, 11 runs (54 to 55 atoms): 108 to 2,005 s each on 8 vCPUs (AMD EPYC, Intel Xeon).", "DD-RSH-CAM band edges of the host in our DFT code (2 atoms): 7 s on 16 vCPUs (AMD EPYC).", "HSE06 relaxation, with a search for lower states, in our DFT code, 2 runs (55 atoms): 15 to 24 s each on one H100.", "HSE06 single point, with a search for lower states, in our DFT code (55 atoms): 10 s on one H100.", "DD-RSH-CAM relaxation, with a search for lower states, in our DFT code, 2 runs (55 atoms): 20 to 26 s each on one H100.", "DD-RSH-CAM single point, with a search for lower states, in our DFT code (55 atoms): 13 s on one H100.", "HSE06 single point of a reference in our DFT code (2 atoms): 7 s on 8 vCPUs (AMD EPYC).", "r²SCAN+rVV10 single point, with a search for lower states, in our DFT code, 4 runs (54 to 55 atoms): 35 to 66 s each on 8 vCPUs (AMD EPYC, AMD EPYC 9755, Intel Xeon).", "r²SCAN+rVV10 single point of a reference in our DFT code (2 atoms): 5 s on 8 vCPUs (AMD EPYC).", "G₀W₀ of the host in our DFT code (2 atoms): 7 s on 16 vCPUs (AMD EPYC).", "G₀W₀ of a doped supercell in our DFT code, 3 runs (55 atoms): 100 to 328 s each on 16 vCPUs (AMD EPYC, Intel Xeon)."]}